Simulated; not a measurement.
{"formula": "Y5Rh6In", "space_group": "Immm", "property": "relaxed structure and formation energy", "method": {"name": "r²SCAN", "program": "dft", "known_error": "On alloys and other crystals with few anions or none in our tests, it missed measured formation enthalpies by 0.05 eV per atom and volumes by 1.5% on average. Its competing phases and elements may have used any of our builds. Put on one zero, their energies agreed within 0.13 meV per atom in nine of ten, but about one magnetic run in fifty ended in another state."}, "notes": ["A learned potential took the relaxation's first steps, and DFT finished it. No distortion of lower symmetry was looked for, except any that an order of spins or orbitals brings, so the crystal may be unstable against one.", "The hull is built from a list of measured and predicted phases of these elements, in the same method. Most of those were relaxed by a learned potential and then loosely by DFT, which in a few left the potential's cell as it was.", "In our tests the cohesive energies of 22 transition metals missed by 0.4 eV per atom on average, and a compound carries its elements' errors in proportion.", "The states at the Fermi level are averaged over about 0.1 eV.", "A label such as Y1 counts that element's sites, in the structure's order.", "The formation energy is relative to hcp Y (ferromagnetic in r²SCAN, unlike the real metal; the moments lower that metal by about 40 meV per Y atom), fcc Rh and tetragonal In.", "Our list of phases has no other structure of this formula, so none was compared."], "values": {"formation_energy_eV_per_atom": -0.84, "energy_above_hull_meV_per_atom": 13, "cohesive_energy_eV_per_atom": 5.48, "band_gap_eV": 0.0, "states_at_fermi_level_per_eV_per_atom": 0.39, "unenhanced_sommerfeld_coefficient_mJ_per_K2_per_mol_of_atoms": 0.92, "density_g_per_cm3": 8.46, "volume_Å3_per_atom": 19.26, "magnetic_order": "none", "dimensions_of_bonding": 3, "is_polar": false, "nearest_neighbours_Å": {"Y–Rh": 2.83, "Rh–In": 2.91}, "neighbours": {"Y1": "8 Rh (4 at 2.90 and 4 at 2.91 Å), 2 In at 3.39 Å and 4 Y at 3.41 Å", "Y2": "8 Rh (2 at 2.83, 4 at 2.93 and 2 at 3.05 Å), 2 In at 3.27 Å and 4 Y (2 at 3.40 and 2 at 3.43 Å)", "Y3": "8 Rh (2 at 2.90, 4 at 2.93 and 2 at 2.94 Å) and 6 Y (2 at 3.40, 2 at 3.41 and 2 at 3.43 Å)", "Rh1": "6 Y (2 at 2.83, 2 at 2.90 and 2 at 2.94 Å), 2 In at 2.95 Å and 5 Rh (1 at 3.32 and 4 at 3.36 Å)", "Rh2": "7 Y at 2.90 to 3.05 Å, 1 In at 2.91 Å and 6 Rh (2 at 3.36, 3 at 3.39 and 1 at 3.40 Å)", "In": "8 Rh (4 at 2.91 and 4 at 2.95 Å) and 6 Y (4 at 3.27 and 2 at 3.39 Å)"}, "lowest_mixture_of_other_formulas": [{"formula": "YRh", "space_group": "Pm-3m", "share_of_atoms": 0.667, "formation_energy_eV_per_atom": -0.874, "structure_is_from": "the Materials Project"}, {"formula": "YRh2In", "space_group": "Fm-3m", "share_of_atoms": 0.333, "formation_energy_eV_per_atom": -0.81, "structure_is_from": "the Materials Project"}], "energy_above_that_mixture_meV_per_atom": 13}, "structure": {"cell": {"a": 4.768, "b": 6.788, "c": 14.28}, "sites": [["Y", "2a", 0, 0, 0], ["Y", "4i", 0, 0, 0.3432], ["Y", "4j", 0.5, 0, 0.1703], ["Rh", "4h", 0, 0.2555, 0.5], ["Rh", "8l", 0, 0.2498, 0.1654], ["In", "2d", 0.5, 0, 0.5]], "relaxed_in": "r²SCAN", "before_relaxation": {"source": "a guess, made by putting other elements into another crystal's structure, and relaxing or resizing it with learned potentials", "space_group": "Immm", "cell": {"a": 4.777, "b": 6.774, "c": 14.299}, "sites": [["Y", "2a", 0, 0, 0], ["Y", "4i", 0, 0, 0.3397], ["Y", "4j", 0.5, 0, 0.1683], ["Rh", "4h", 0, 0.2518, 0.5], ["Rh", "8l", 0, 0.2507, 0.1657], ["In", "2d", 0.5, 0, 0.5]]}}, "notes_on_the_results": {"notes": ["The relaxed crystal is itself among the listed phases, one built by analogy with a form of Y₅ZrRh₆.", "No lower state came from starting with parallel spins."]}, "run_times": {"relaxation_and_ground_state": ["The learned potential PET-MAD, first guess at the structure, which DFT may not use (12 atoms): 10 s on 4 vCPUs (AMD EPYC).", "r²SCAN single point, 4 runs (12 atoms): from 10 s (144 k-points, light settings) to 19 s (144 k-points, spin-polarised, light settings) on 4 vCPUs (AMD EPYC), summing to 58 s.", "r²SCAN single point (12 atoms, 432 k-points): 8 s on 16 vCPUs (AMD EPYC).", "r²SCAN relaxation, 2 runs (12 atoms): 16 s (160 k-points, 5 steps) and 17 s (432 k-points, 4 steps) on 16 vCPUs (AMD EPYC).", "r²SCAN single point with band energies (12 atoms, 192 k-points, bands at 175 k-points): 14 s on 16 vCPUs (AMD EPYC).", "Together these used 19 vCPU-minutes."]}}